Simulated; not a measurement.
{"step": "TiF2* + H* → TiF* + HF*", "face": "C54-TiSi₂(131)", "about": "Part of a network of reactions for the thermal atomic layer deposition of TiSi2 on itself. The slab was cut from the crystal at rev-vdW-DF2's lattice (a = 4.805, b = 8.267, c = 8.541 Å), and is 7.5 Å thick, with its lowest 50% of atoms held and Si and Ti outermost. In rev-vdW-DF2 its surface energy is 10% above that of the lowest face that was tried, (111), at chemical potentials midway between those of the film's equilibria with its two neighbouring solids. In rev-vdW-DF2's tests of this slab with Cl, CO and an adatom, a finer k-mesh than the energies' moved an energy of adsorption by up to 0.01 eV (0.8%), a wider cell (where the site was the same) by 0.008 eV (0.5%), and more held layers by 0.01 eV (0.7%), where the percentages are of those energies' mean size. By rev-vdW-DF2's static energies this ending would take up more Si even at the film's Si-poor limit, so a lone fragment here binds to a face that would probably be partly covered. The film is taken to be this form of the crystal, though it may grow in another, or be amorphous.", "method": "Plane-wave PAW DFT in our DFT code. rev-vdW-DF2 made the structures and vibrations, from starts that learned potentials proposed, and r²SCAN+rVV10, optB88-vdW and RPBE are single points on those structures. optB88-vdW is close kin to rev-vdW-DF2, so their agreement shows little, and RPBE has no dispersion, so it binds large fragments too weakly. A star marks what is adsorbed. Each fragment is alone in its cell on a clean face, where a film that grows is crowded and rough. Energies are electronic, with no zero-point energy unless they say so. The slab is Ti24Si48, with its lowest 36 atoms held, in a cell of 1.11 nm² by 25 Å, with a dipole correction. Its k-mesh is 2×2 shifted for structures and 3×3 shifted for energies, which are extrapolated from a Gaussian smearing of 0.2 eV. Each energy had a search for lower electronic states. rev-vdW-DF2's also tested for a magnet, and the other methods have spin only where it found one. Wavenumbers are with the slab held still, so by the reduced mass the stretch of a bond to one of its atoms is too low, by up to about half where that atom is much the lighter. Reactants and products are each at their lowest found, and apart, from runs that aren't among those timed here. Atoms count as bonded within 1.22 times the sum of their covalent radii plus 0.1 Å, and hollows of different stacking aren't told apart.", "search": "The learned potential PET-MAD began 18 scans and 40 guesses with the bonds half made, and refined the lowest, which it also tried at 24 other places. Another learned potential climbed from 32 copies of the lowest tops. DFT tried 4 of the lowest paths, and a lower one may exist. Moves between sites and conformers are taken to be faster than the step. One calculator jumped between all these structures, which is the likely cause of any warning on its trajectory's energy.", "known_errors": ["Against 15 barriers of small molecules on Ru, Rh, Ir and NiAl, derived from measurements (three are those of functionals that match molecular beams, one of them RPBE), the mean absolute error was 0.41 eV (46% of the mean size) in rev-vdW-DF2, 0.50 (55%) in r²SCAN+rVV10, 0.35 (39%) in optB88-vdW and 0.16 (18%) in RPBE. On average rev-vdW-DF2 put the 7 from the gas 0.56 eV (77%) too low, the 5 splittings on the surface 0.29 eV (31%) too low and the 3 recombinations 0.28 eV (22%) too high. In rev-vdW-DF2, 29 differences between them of over 0.2 eV (0.87 on average) were 58% off, and 86% had the right sign. So rev-vdW-DF2 missed our pass mark (0.2 eV and 25%, with differences under 50% off and 85% right in sign). RPBE met it. Trends between faces are barely tested. No measured case had a halogen, a precursor or a large ligand, or was on Mo or a silicide.", "In all 26 whole reactions that were checked against tabulated enthalpies (of metal halides, carbonyls and RuO₄), all four methods put the way from the gaseous precursor to the film too far uphill, by a mean 1.6 to 1.9 eV a molecule (47% to 57% of the mean size). Their spread doesn't show this error, and how it's shared among the steps is unknown.", "A random 162 steps were searched again on PET-MAD alone, about three times as hard and from another seed. In rev-vdW-DF2 its top was over 0.1 eV lower (about 14% of a typical barrier) in 24, and that much higher in 11. Only 10 of the lower ones were converged saddles that lead to the products, and those were at most 0.5 eV lower.", "As a test of the program alone, VASP made r²SCAN+rVV10 single points on the same structures for 1099 steps of smaller fragments without spin. Its barriers differed from our DFT code's by a mean 0.004 eV (0.6% of their mean size), and by at most 0.03."], "outcome": "The top is a saddle that was converged on DFT's forces, with a negative curvature along its mode. DFT relaxations from its two sides gave the structures before and after it. Those could stop at 0.05 eV/Å, so either may be a shelf and no true minimum.", "top_above_the_reactants_eV": {"rev-vdW-DF2": 2.69, "r²SCAN+rVV10": 2.71, "optB88-vdW": 2.75, "RPBE": 2.54, "range": "0.21 eV, 8% of their mean size (0.06 eV without RPBE)"}, "reaction_energy_eV": {"rev-vdW-DF2": 2.39, "r²SCAN+rVV10": 2.4, "optB88-vdW": 2.44, "RPBE": 2.22, "range": "0.22 eV, 9% of their mean size (0.05 eV without RPBE)", "signs": "agree"}, "rates": {"about": "By transition-state theory, at kT/h over the highest in free energy of the top and the two sides, with no tunnelling, diffusion or count of equivalent paths. Where two fragments meet, a constant is per site, and is to be multiplied by both coverages. The adsorbate's atoms vibrate harmonically on a rigid slab, with imaginary modes and those under 50 cm⁻¹ raised to that, which understates the entropy of what is loosely bound.", "°C": [200, 300, 400], "forward": {"rev-vdW-DF2_zero_point_change_to_the_top_eV": 0.03, "rev-vdW-DF2_prefactor_over_the_top_at_300_°C_per_s": "2.2e+13", "log10_rate_constant_per_s": {"rev-vdW-DF2": [-15.6, -10.5, -6.9], "r²SCAN+rVV10": [-15.9, -10.7, -7.1], "optB88-vdW": [-16.3, -11.1, -7.4], "RPBE": [-14.1, -9.3, -5.9], "range": [2.2, 1.8, 1.5], "range_without_RPBE": [0.7, 0.6, 0.5]}}, "backward": {"rev-vdW-DF2_zero_point_change_to_the_top_eV": 0.01, "rev-vdW-DF2_prefactor_over_the_top_at_300_°C_per_s": "4.6e+12", "log10_rate_constant_per_s": {"rev-vdW-DF2": [9.3, 10.0, 10.4], "r²SCAN+rVV10": [9.2, 9.8, 10.2], "optB88-vdW": [9.2, 9.8, 10.3], "RPBE": [9.1, 9.7, 10.2], "range": [0.2, 0.3, 0.2], "range_without_RPBE": [0.1, 0.2, 0.2]}}}, "in_rev-vdW-DF2": {"apart": {"TiF2*": "Ti to 3 Si and 2 Ti; F to 1 Ti (×2)", "H*": "H to 2 Ti", "TiF*": "Ti to 3 Si and 2 Ti; F to 1 Ti", "HF*": "F to 1 Ti"}, "along_the_path": {"before": {"eV_against_the_top_on_the_structures_mesh": -2.34, "parting_Ti1–F2_Å": 1.93, "forming_F2–H4_Å": 2.57, "bonded": "Ti to 3 Si and 2 Ti; F to 1 Ti (×2); H to 1 Si and 1 Ti"}, "top": {"eV_against_the_top_on_the_structures_mesh": 0.0, "parting_Ti1–F2_Å": 2.93, "forming_F2–H4_Å": 0.99, "bonded": "Ti to 3 Si and 2 Ti; F to 1 Ti (×2)"}, "after": {"eV_against_the_top_on_the_structures_mesh": -0.07, "parting_Ti1–F2_Å": 3.76, "forming_F2–H4_Å": 0.97, "bonded": "Ti to 3 Si and 2 Ti; F to 1 Ti (×2)"}}, "at_the_top": {"bonds_to_the_slab_Å": {"Ti1–Si(s)": [2.48, 2.54, 2.62], "Ti1–Ti(s)": [2.8, 3.02], "F2–Ti(s)": [2.29], "F3–Ti(s)": [2.04]}, "own_bonds_Å": {"Ti1–F3": 1.96, "F2–H4": 0.99}, "bader_charge_e": 0.33, "bader_charges_e": {"Ti1": 1.21, "F2": -0.76, "F3": -0.74, "H4": 0.62}, "work_function_eV": {"clean": 4.38, "with_it": 4.12}, "d_band_centre_of_the_bonded_atoms_when_clean_eV": 0.95, "moment_of_the_cell_μB": 0.57, "largest_move_of_a_slab_atom_Å": 0.14, "wavenumbers_cm-1": "59i 112 128 142 173 181 207 287 462 468 583 2765", "structure_Å": "Ti1 0.00 0.00 1.38; F2 2.31 1.62 2.15; F3 -0.89 -1.63 2.00; H4 2.19 2.49 1.71; Si(s) 1.01 -1.00 -0.65; Si(s) -1.80 0.26 -0.52; Si(s) -0.15 2.17 0.06; Ti(s) -1.18 -2.17 0.06; Ti(s) 2.47 1.00 -0.04"}}, "run_times": ["a search for a fragment's poses with the learned potential PET-MAD (75 atoms): 423 s on 16 vCPUs (Intel Xeon).", "a search for a step's saddles with the learned potential PET-MAD (76 atoms): 1,508 s on 16 vCPUs (Intel Xeon).", "rev-vdW-DF2 search for a saddle and its ends in our DFT code, with the learned potential PET-MAD choosing the steps, 2 runs (76 atoms): 724 to 3,351 s each on 16 vCPUs (AMD EPYC, Intel Xeon).", "rev-vdW-DF2 relaxation of a slab in our DFT code (72 atoms): 31 s on 16 vCPUs (AMD EPYC).", "rev-vdW-DF2 single point on a slab in our DFT code, with a search for lower electronic states, 3 runs (72 to 76 atoms): 14 to 344 s each on 16 vCPUs (AMD EPYC).", "r²SCAN+rVV10 single point on a slab in our DFT code, with a search for lower electronic states, 2 runs (72 to 76 atoms): 104 to 891 s each on 16 vCPUs (AMD EPYC, Intel Xeon).", "optB88-vdW single point on a slab in our DFT code, with a search for lower electronic states, 2 runs (72 to 76 atoms): 31 to 155 s each on 16 vCPUs (AMD EPYC).", "RPBE single point on a slab in our DFT code, with a search for lower electronic states, 2 runs (72 to 76 atoms): 40 to 145 s each on 16 vCPUs (AMD EPYC, Intel Xeon).", "searches for saddles and their ends with a learned potential, and not DFT (76 atoms): 37 s on one shared H100.", "rev-vdW-DF2 force constants of an adsorbate by finite differences in our DFT code (76 atoms): 872 s on 16 vCPUs (Intel Xeon)."]}